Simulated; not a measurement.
{"formula": "AuPCl4", "space_group": "P2_1/c", "property": "effective masses", "method": {"name": "r²SCAN+rVV10 without spin–orbit coupling or phonons, as the bare bands' conductivity masses, averaged over each edge's carriers at 300 K", "program": "The DFT code and BoltzTraP2 26.3.1", "known_error": "We have no test on crystals of molecules, whose masses depend strongly on the functional, and whose real carriers often hop as small polarons."}, "notes": ["A carrier's mass is the harmonic mean over directions.", "The distance to the next band is the least at one k-point, among the states within 0.1 eV of the edge.", "Spin–orbit coupling on its heavy atoms can change the masses markedly.", "Coordinates of k are in the reciprocal axes of the conventional cell.", "The remaining notes are on the crystal's structure and ground state.", "In a crystal of molecules, the gap in r²SCAN+rVV10 was typically 35 to 45% narrower than by G₀W₀ in our tests.", "With spin–orbit coupling a gap in r²SCAN+rVV10 is usually too narrow, so it needn't be nearer the real one than the gap without."], "values": {"electron_mass_mₑ": 1.1, "electron_masses_by_direction_mₑ": {"at 2° from the normal to the ab plane": 0.53, "along b": 1.5, "at 2° from a": 3.6}, "electron_density_of_states_mass_mₑ": 1.3, "effective_density_of_conduction_states_at_300_K_per_cm3": 3.9e+19, "conduction_bottom_at": "Γ", "distance_to_the_next_conduction_band_eV": 0.0, "hole_mass_mₑ": 0.81, "hole_masses_by_direction_mₑ": {"at 4° from c": 0.31, "along b": 3.8, "at 4° from the normal to the bc plane": 5.4}, "hole_density_of_states_mass_mₑ": 1.9, "effective_density_of_valence_states_at_300_K_per_cm3": 6.7e+19, "valence_top_at": "zone-boundary point k = (0.5, 0, 0)", "distance_to_the_next_valence_band_eV": 0.0}, "structure": {"cell": {"a": 7.231, "b": 14.439, "c": 5.997, "beta": 96.12}, "sites": [["Au", "4e", 0.0437, 0.2355, 0.0247], ["P", "4e", 0.2606, 0.1281, 0.031], ["Cl", "4e", 0.1772, 0.65, 0.9797], ["Cl", "4e", 0.1976, 0.0139, 0.8467], ["Cl", "4e", 0.3457, 0.0765, 0.3363], ["Cl", "4e", 0.4966, 0.1718, 0.9159]], "relaxed_in": "r²SCAN+rVV10", "starting_structure": "a measured one from the Crystallography Open Database"}, "ground_state": {"method": "r²SCAN+rVV10", "program": "dft", "energy_above_hull_meV_per_atom": 0, "magnetic_order": "none"}, "run_times": {"this_property": ["r²SCAN+rVV10 single point with band energies, 6 runs (24 atoms, 16 k-points): from 18 s (bands at 33 k-points) to 35 s (bands at 320 k-points) on 16 vCPUs, summing to 2.5 min.", "BoltzTraP2, band interpolation and Boltzmann transport (24 atoms, 7 bands, 729 irreducible k-points): 13 s on 4 vCPUs (AMD EPYC).", "Together these used 41 vCPU-minutes."]}}